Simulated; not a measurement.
{"formula": "C11H19NO", "space_group": "P2_1", "property": "orbital make-up of the electronic states", "method": {"name": "r²SCAN+rVV10, with Löwdin's projections of the states", "program": "our DFT code", "known_error": "In our tests on 61 crystals, our DFT code and VASP agreed within 0.05 eV on a centre and 1 point on a share nine times in ten, but another choice of orbitals often changes a share by 10 to 60% of itself, and typically moves a centre by 0.1 eV, or by 0.3 for an early metal's d and 0.7 for a metal's p."}, "notes": ["Our DFT code projects the states on free atoms' orbitals, made orthogonal by Löwdin's method, and our own script averages over energy, so counts and shares are approximate.", "A shell's centre is the mean energy of the middle 80% of its filled states, over all its element's atoms, and its marks are the means around their 10% and 90% points. Its count includes its share of the bonds, so a formally empty shell has one too.", "What a shell has below the lowest energy that is counted, as in the 2s bands of N, O and F, is left out, so its count can be short.", "Energies are from the valence-band top, and states are counted down to −12 eV. A shell may have gaps between its marks, so its centre is a mean and needn't be a level. Weight in a distant band can pull a mark far out, and the centre too.", "The shares of the highest filled and the lowest empty state are means over any states that are degenerate with them. Those within 0.3 eV can differ, since a flatter band nearby can outweigh that state.", "The rest of the states lies in shells that aren't named, such as most elements' outer s, or in no orbital, as between the atoms.", "The remaining notes are on the crystal's structure and ground state.", "In a crystal of molecules, the gap in r²SCAN+rVV10 was typically 35 to 45% narrower than by G₀W₀ in our tests."], "values": {"filled_shells": {"C 2p": {"electrons_per_atom": 2.9, "centre_eV": -4.56, "lower_mark_eV": -8.3, "upper_mark_eV": -1.2}, "H 1s": {"electrons_per_atom": 0.7, "centre_eV": -5.12, "lower_mark_eV": -9.3, "upper_mark_eV": -2.5}, "O 2p": {"electrons_per_atom": 4.8, "centre_eV": -3.33, "lower_mark_eV": -8.0, "upper_mark_eV": -0.7}, "N 2p": {"electrons_per_atom": 4.1, "centre_eV": -4.57, "lower_mark_eV": -8.2, "upper_mark_eV": -0.7}}, "shares_within_0.3_eV_of_the_valence_band_top_percent": {"C 2p": 64, "N 2p": 14, "O 2p": 11, "H 1s": 9, "the rest": 3}, "shares_within_0.3_eV_of_the_conduction_band_bottom_percent": {"C 2p": 73, "H 1s": 14, "O 2p": 1, "the rest": 12}, "shares_of_the_highest_filled_state_percent": {"C 2p": 61, "N 2p": 16, "O 2p": 12, "H 1s": 8, "the rest": 3}, "shares_of_the_lowest_empty_state_percent": {"C 2p": 74, "H 1s": 15, "O 2p": 1, "the rest": 11}}, "structure": {"cell": {"a": 7.522, "b": 5.453, "c": 11.987, "beta": 97.52}, "sites": [["C", "2a", -0.0086, 0.0057, 0.1619], ["C", "2a", 0.1778, 0.0608, 0.216], ["C", "2a", 0.1838, 0.9613, 0.6821], ["C", "2a", 0.1946, 0.6099, 0.5535], ["C", "2a", 0.2343, 1, 0.3229], ["C", "2a", 0.2473, 0.4578, 0.1282], ["C", "2a", 0.2797, 0.7528, 0.6338], ["C", "2a", 0.3007, 0.186, 0.1429], ["C", "2a", 0.42, 0.0404, 0.3822], ["C", "2a", 0.4757, 0.7258, 0.6787], ["C", "2a", 0.4967, 0.1594, 0.1956], ["H", "2a", -0.0097, 0.8599, 0.0991], ["H", "2a", 0.0692, 0.666, 0.8829], ["H", "2a", 0.0931, 0.4495, 0.7753], ["H", "2a", 0.039, 0.9493, 0.6584], ["H", "2a", 0.0532, 0.6373, 0.5248], ["H", "2a", 0.1038, 0.4674, 0.0985], ["H", "2a", 0.1412, 0.908, 0.3711], ["H", "2a", 0.2095, 0.9693, 0.7739], ["H", "2a", 0.2294, 0.1371, 0.6515], ["H", "2a", 0.2611, 0.4653, 0.5128], ["H", "2a", 0.2685, 0.5521, 0.2092], ["H", "2a", 0.2952, 0.9042, 0.0378], ["H", "2a", 0.3164, 0.5027, 0.9724], ["H", "2a", 0.4147, 0.0958, 0.4696], ["H", "2a", 0.4187, 0.7698, 0.8521], ["H", "2a", 0.4763, 0.5838, 0.0676], ["H", "2a", 0.4629, 0.4675, 0.8128], ["H", "2a", 0.4631, 0.4073, 0.3298], ["H", "2a", 0.4916, 0.8639, 0.3881], ["O", "2a", 0.2774, 0.086, 0.0317], ["N", "2a", 0.3406, 0.5906, 0.0475]], "relaxed_in": "r²SCAN+rVV10", "starting_structure": "a measured one from the Crystallography Open Database"}, "ground_state": {"method": "r²SCAN+rVV10", "program": "our DFT code", "energy_above_hull_meV_per_atom": 124, "magnetic_order": "none"}, "notes_on_the_results": {"notes": ["The remaining notes are on the crystal's structure and ground state.", "Its volume ends 7% smaller than in the measured structure from which it began. The calculation leaves out thermal and zero-point expansion."]}, "run_times": {"this_property": ["Our DFT code, r²SCAN+rVV10 single point with density of states (64 atoms, 60 k-points, 400-point k-mesh for the density of states): 2.5 min on 16 vCPUs (AMD EPYC)."]}}